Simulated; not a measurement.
{"formula": "CaTaO2N", "space_group": "Pmc2_1", "property": "surface energy and band edges", "of": {"face": "(0 1 1)", "terminations": ["O, with 2 O at 0.16 Å beneath it as cut", "2 Ca, with CaO2N2 at 0.23 Å beneath it as cut"]}, "method": {"name": "r²SCAN on a slab", "program": "dft"}, "notes": ["The cut breaks 12.9 Ca–O (2.32 to 2.75 Å), 3.2 Ca–N (2.59 Å), 3.2 Ta–N (2.02 Å) and 3.2 Ta–O (2.21 Å) bonds per nm², besides 3.2 Ca–O (3.15 Å) contacts, for the two new faces together.", "The slab's two sides differ, so its energy and stress are their means, and any pair of numbers is in the order of the terminations.", "The slab is bare and stoichiometric. A learned potential (PET-OMat) chose its cut.", "The values leave out spin–orbit coupling.", "The remaining notes are on the crystal's structure and ground state.", "The gap in r²SCAN is typically 20 to 30% too narrow, by our tests."], "caution": "Some of these results are doubtful; see the notes after them.", "values": {"mean_surface_energy_J_per_m2": null, "ionisation_energy_eV": null, "electron_affinity_eV": null}, "structure": {"cell": {"a": 7.788, "b": 5.559, "c": 5.667}, "sites": [["Ca", "2a", 0, 0.2352, 0], ["Ca", "2b", 0.5, 0.2565, 0.0825], ["Ta", "4c", 0.2543, 0.2645, 0.5469], ["O", "2a", 0, 0.329, 0.5475], ["O", "2b", 0.5, 0.1531, 0.5026], ["O", "4c", 0.2034, 0.0378, 0.2348], ["N", "4c", 0.2953, 0.4643, 0.8154]], "relaxed_in": "r²SCAN", "starting_structure": "a calculated one from the Materials Project", "slab": {"atoms": 100, "thickness_A": 19.8, "surface_cell": {"a": 7.79, "b": 7.94, "gamma": 90.0}}}, "ground_state": {"method": "r²SCAN", "program": "dft", "energy_above_hull_meV_per_atom": 1, "magnetic_order": "none"}, "notes_on_the_results": {"notes": ["As cut, the slab has an electric field inside, from a polar cut or from charge that passes between its sides, and it wasn't relaxed. Another termination of this face needn't have one. Such a field tilts a slab's levels, and makes its energy depend on its thickness. So its figures are unreliable, and none is given as a value.", "The remaining notes are on the crystal's structure and ground state.", "Learned potentials relaxed some other structures of this formula and put them higher, and DFT didn't calculate them, so one may still be lower."], "on_the_method": {"known_error": "None applies, since it gives no value."}}, "run_times": {"this_property": ["The learned potential PET-OMat, first guess at the structure, which DFT may not use (20 atoms): 19 s on 4 vCPUs (AMD EPYC).", "The learned potential PET-OMat, screening and relaxations of candidate slabs, 4 runs (at most 128 atoms): from 1.9 min (1 face) to 16 min (12 faces) on 16 vCPUs (AMD EPYC), summing to 26 min.", "r²SCAN relaxation in a fixed cell (40 atoms, 9 k-points, cell with vacuum, 6 steps): 50 s on 4 vCPUs (AMD EPYC 9R45).", "r²SCAN single point, 2 runs: 18 s (20 atoms, 60 k-points) and 41 s (40 atoms, 12 k-points, cell with vacuum) on 4 vCPUs (Intel Xeon 6975P-C).", "r²SCAN relaxation in a fixed cell, 11 runs (cell with vacuum): from 31 s (40 atoms, 9 k-points, 7 steps) to 2.0 min (100 atoms, 6 k-points, 9 steps) on 16 vCPUs (Intel Xeon), summing to 10 min.", "r²SCAN single point, 16 runs (cell with vacuum): from 24 s (60 atoms, 6 k-points) to 1.9 min (100 atoms, 12 k-points) on 16 vCPUs (Intel Xeon), summing to 13 min.", "r²SCAN single point, 7 runs: from 27 s (20 atoms, 63 k-points) to 58 s (40 atoms, 9 k-points, cell with vacuum) on 4 vCPUs (Intel Xeon), summing to 4.8 min.", "r²SCAN single point with band energies, 6 runs (cell with vacuum): from 68 s (60 atoms, 12 k-points, bands at 22 k-points) to 5.0 min (100 atoms, 12 k-points, bands at 18 k-points) on 16 vCPUs (Intel Xeon), summing to 16 min.", "r²SCAN single point with band energies, 2 runs (20 atoms, bands at 1 k-point): 14 s (32 k-points) and 15 s (36 k-points) on 4 vCPUs (Intel Xeon).", "HSE06 single point with band energies (20 atoms, 32 k-points, bands at 1 k-point): 30 s on 16 vCPUs (AMD EPYC).", "HSE06 single point, 6 runs (cell with vacuum): from 64 s (40 atoms, 9 k-points) to 3.6 min (60 atoms, 6 k-points) on 16 vCPUs (Intel Xeon), summing to 11 min.", "Together these used 21 vCPU-hours.", "These runs were for 7 cuts of its faces together."]}}